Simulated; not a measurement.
{"formula": "Y2ScGa2", "space_group": "C2/m", "property": "electric field gradients and quadrupole couplings", "method": {"name": "r²SCAN", "program": "dft", "known_error": "In our tests on 74 crystals, none a known magnet or with a U, 83 quadrupole couplings lay typically 10% from the measured ones, but small ones can be far off, and in four salts with nearly degenerate d orbitals Fe's Mössbauer splittings were mostly 1.6 to 3 times too large."}, "notes": ["The gradients are for atoms at rest. Vzz is the tensor's principal value of largest size. A coupling is the size of eQVzz/h, for the isotope's tabulated quadrupole moment Q (Stone, IAEA, INDC(NDS)-0833, 2021). A site's number counts its element's sites in the structure's order.", "The gradients are those of the magnetic state, whose order, uneven filling of the orbitals or slight distortion can give a site a gradient or an asymmetry that the structure's symmetry forbids. Where it makes a site's atoms differ, the largest is given. An NQR line leaves out the hyperfine field of that order, which would split it."], "caution": "Some of these results are doubtful; see the notes after them.", "structure": {"cell": {"a": 11.952, "b": 4.29, "c": 10.755, "beta": 118.75}, "sites": [["Y", "4i", 0.0181, 0, 0.1847], ["Y", "4i", 0.1851, 0, 0.5999], ["Sc", "4i", 0.2834, 0, 0.1322], ["Ga", "4i", 0.3758, 0, 0.9341], ["Ga", "4i", 0.4809, 0, 0.6097]], "relaxed_in": "r²SCAN", "starting_structure": "a calculated one from the Alexandria database"}, "values": {"sites": {"Y1": {"Vzz_1e21_V_per_m2": -3.34, "asymmetry": 0.7}, "Y2": {"Vzz_1e21_V_per_m2": -2.34, "asymmetry": 0.11}, "Sc": {"Vzz_1e21_V_per_m2": -2.24, "asymmetry": 0.34, "isotope": "45Sc", "quadrupole_coupling_size_MHz": 11.9, "highest_NQR_line_MHz": 2.52}, "Ga1": {"Vzz_1e21_V_per_m2": 6.35, "asymmetry": 0.09, "Vzz_axis": "towards a neighbouring Ga", "isotope": "69Ga", "quadrupole_coupling_size_MHz": 26.2, "highest_NQR_line_MHz": 13.1}, "Ga2": {"Vzz_1e21_V_per_m2": -3.39, "asymmetry": 0.31, "Vzz_axis": "towards a neighbouring Sc", "isotope": "69Ga", "quadrupole_coupling_size_MHz": 14.0, "highest_NQR_line_MHz": 7.11}}}, "ground_state": {"method": "r²SCAN", "program": "dft", "energy_above_hull_meV_per_atom": 58, "magnetic_order": "ferromagnetic", "kind_of_order_is_decided_in_this_method": false}, "notes_on_the_results": {"notes": ["By Löwdin's projections, Ga1's p orbital along the axis of Vzz holds 0.83 electrons, and the two across it 0.99 each on average; Ga2's p orbital along the axis of Vzz holds 0.99 electrons, and the two across it 0.87 each on average. These counts move charge from anions to cations, so they compare only between sites with like neighbours, and to about 0.03 electron. In our tests an imbalance of under 0.2 electron followed the gradient poorly.", "At Y1, Y2 and Sc, a coarser mesh of k-points may change the gradient by up to a quarter, or by 0.04 × 10²¹ V/m² where it is small.", "The remaining notes are on the crystal's structure and ground state.", "Another structure of this formula, one from OQMD in space group P4/mbm, lies 47 meV per atom below the crystal.", "The magnetic order is undecided, since a rougher run with opposed spins, which are slight within the atomic spheres, ended near or below parallel spins and wasn't followed up. DFT often gives a metal weak moments that the real one lacks, so this one's may not be real."]}, "run_times": {"this_property": ["r²SCAN single point with electric field gradients, 2 runs (10 atoms, spin-polarised): 99 s (810 k-points) and 2.7 min (1,760 k-points) on 16 vCPUs (AMD EPYC).", "r²SCAN single point (10 atoms, 540 k-points, spin-polarised): 67 s on 16 vCPUs (AMD EPYC).", "Together these used 87 vCPU-minutes."]}}